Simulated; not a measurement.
{"formula": "GeSi3", "space_group": "P-4m2", "property": "dielectric response", "method": {"name": "r²SCAN perturbation theory, at 0 K", "program": "dft", "known_error": "In our tests against measurements, in r²SCAN, electronic permittivities of main-group and closed-shell compounds were typically 4% too high (65 crystals), and static ones under 20 were 4% off (85, mostly measured at room temperature)."}, "notes": ["In our tests on crystals that have gaps under 1.5 eV and no Pb or Bi, the electronic permittivity was up to 40% off.", "The indices and the reflectance, at normal incidence, hold well below the gap and above the vibrations, and the polarisability is by Clausius and Mossotti's relation. A single permittivity is a mean over directions, and the single index and the reflectance follow from the mean electronic permittivity. The principal indices are listed lowest first, and the birefringence is their spread.", "Tensors have x along a and y in the plane of a and b, and a Born tensor is that of the atom at its site's listed position, with a row for each direction of the field. An element's sites are numbered in the structure's order.", "The listed frequencies are harmonic, at Γ and transverse, with each degenerate set given once. Stability away from Γ wasn't calculated."], "caution": "Some of these results are doubtful; see the notes after them.", "structure": {"cell": {"a": 3.885, "c": 5.493}, "sites": [["Ge", "1a", 0, 0, 0], ["Si", "1c", 0.5, 0.5, 0.5], ["Si", "2g", 0, 0.5, 0.2549]], "relaxed_in": "r²SCAN", "starting_structure": "an ordered model of a disordered alloy, made by putting other elements into a structure from the Materials Project or the Crystallography Open Database and relaxing it with the learned potential PET-OMat"}, "values": {"static_permittivity": 12.3, "electronic_permittivity": 12.3, "ionic_permittivity": 0.0, "refractive_index": 3.51, "principal_refractive_indices": [3.511, 3.511, 3.511], "birefringence": 0.001, "reflectance_below_the_gap": 0.31, "electronic_polarisability_Å3_per_formula_unit": 15.6, "static_permittivity_tensor": [[12.3, 0, 0], [0, 12.3, 0], [0, 0, 12.3]], "electronic_permittivity_tensor": [[12.3, 0, 0], [0, 12.3, 0], [0, 0, 12.3]], "born_charges_e": [{"site": "Ge", "mean": -0.04, "tensor": [[-0.07, 0, 0], [0, -0.07, 0], [0, 0, 0.01]]}, {"site": "Si1", "mean": -0.1, "tensor": [[-0.08, 0, 0], [0, -0.08, 0], [0, 0, -0.14]]}, {"site": "Si2", "mean": 0.07, "tensor": [[0.01, 0, 0], [0, 0.13, 0], [0, 0, 0.07]]}], "infrared_active_frequencies_cm-1": [134, 310, 391, 488, 495], "permittivity_that_each_adds": [0.0, 0.0, 0.0, 0.0, 0.0], "other_optical_frequencies_cm-1": [411], "highest_polar_longitudinal_frequency_cm-1": 495}, "measured": ["Measured on Si0.75Ge0.25 (diamond-type random alloy, Fd-3m): highest zone-centre phonon 502 cm⁻¹ (film, 300 K, Raman scattering)."], "ground_state": {"method": "r²SCAN", "program": "dft", "energy_above_hull_meV_per_atom": 8, "magnetic_order": "none"}, "notes_on_the_results": {"notes": ["The k-mesh may be coarse for the vibrations. It wasn't refined further, since a small error in their forces would change the static permittivity by under 4%.", "The least direct gap is only 0.85 eV in r²SCAN, whose gaps are usually too narrow, so the electronic permittivity and the figures that follow from it may be too large. In our tests r²SCAN's ε∞ was 7% above measurement in GaAs, but 29% in Cu₂O, whose band edge has d states.", "The lowest optical vibration's kinetic energy is 71% Si and 29% Ge, and the highest one's 98% Si.", "The remaining notes are on the crystal's structure and ground state.", "At its size, the gap in r²SCAN is typically 20 to 40% too narrow, by our tests, and can be under half the real one."]}, "run_times": {"this_property": ["r²SCAN DFPT Γ-point phonons, permittivity and Born charges with their ground state (4 atoms, 256 k-points, 1,372-point k-mesh for the density and further k-points of its own for the field's response): 28 s on 4 vCPUs (AMD EPYC)."]}}